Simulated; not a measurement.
{"formula": "BaZnF6", "space_group": "R-3m", "property": "electric field gradients and quadrupole couplings", "method": {"name": "r²SCAN", "program": "dft", "known_error": "In our tests on 74 crystals, none a known magnet or with a U, 83 quadrupole couplings lay typically 10% from the measured ones, but small ones can be far off, and in four salts with nearly degenerate d orbitals Fe's Mössbauer splittings were mostly 1.6 to 3 times too large."}, "notes": ["The gradients are for atoms at rest. Vzz is the tensor's principal value of largest size. A coupling is the size of eQVzz/h, for the isotope's tabulated quadrupole moment Q (Stone, IAEA, INDC(NDS)-0833, 2021).", "The remaining notes are on the crystal's structure and ground state.", "r²SCAN can choose the wrong magnetic order, or give one to a crystal that really has none."], "caution": "The crystal's structure or ground state is in some doubt; see the notes after the results.", "structure": {"cell": {"a": 7.424, "c": 7.057}, "sites": [["Ba", "3a", 0, 0, 0], ["Zn", "3b", 0, 0, 0.5], ["F", "18h", 0.1156, 0.8844, 0.6612]], "relaxed_in": "r²SCAN", "starting_structure": "a calculated one from the Alexandria database"}, "values": {"sites": {"Ba": {"Vzz_1e21_V_per_m2": -2.27, "asymmetry": 0.0, "isotope": "137Ba", "quadrupole_coupling_size_MHz": 13.0, "highest_NQR_line_MHz": 6.49}, "Zn": {"Vzz_1e21_V_per_m2": -0.48, "asymmetry": 0.0, "Vzz_axis": "along c", "isotope": "67Zn", "quadrupole_coupling_size_MHz": 1.42, "highest_NQR_line_MHz": 0.426}, "F": {"Vzz_1e21_V_per_m2": 21.2, "asymmetry": 0.18}}}, "ground_state": {"method": "r²SCAN", "program": "dft", "energy_above_hull_meV_per_atom": 75, "magnetic_order": "antiferromagnetic"}, "notes_on_the_results": {"notes": ["The gradients are those of the magnetic state, whose order, uneven filling of the orbitals or slight distortion can give a site a gradient or an asymmetry that the structure's symmetry forbids. Where it makes a site's atoms differ, the largest is given. Vzz runs from −2.27 to −2.09 at Ba. An NQR line leaves out the hyperfine field of that order, which would split it.", "The remaining notes are on the crystal's structure and ground state.", "The crystal's relaxation began in space group C2/m with 8 atoms in the primitive cell, and ended within 0.03 Å of the higher symmetry of space group R-3m.", "In r²SCAN, a gap as narrow as this crystal's is often half the real one, or less."]}, "run_times": {"this_property": ["r²SCAN single point with electric field gradients (32 atoms, 96 k-points, spin-polarised): 29 s on 16 vCPUs (AMD EPYC)."]}}